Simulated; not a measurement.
{"formula": "Sr2Pt5Au5", "space_group": "Pmmm", "property": "relaxed structure and formation energy", "method": {"name": "r²SCAN", "program": "our DFT code", "known_error": "On alloys and other crystals with few anions or none in our tests, it missed measured formation enthalpies by 0.05 eV per atom and volumes by 1.5% on average. Its competing phases and elements may have used any of our builds. Put on one zero, their energies agreed within 0.13 meV per atom in nine of ten, but about one magnetic run in fifty ended in another state."}, "notes": ["A learned potential took the relaxation's first steps, and DFT finished it. No distortion of lower symmetry was looked for, except any that an order of spins or orbitals brings, so the crystal may be unstable against one.", "The values with spin–orbit coupling rest on a further run, with no atom moved. All the others leave it out. In our tests on six compounds, our DFT code and VASP differed by 0.01 eV per atom on average in the coupling's effect on the formation energy.", "The hull is built from a list of measured and predicted phases of these elements, in the same method. Most of those were relaxed by a learned potential and then loosely by DFT, which in a few left the potential's cell as it was.", "In our tests the cohesive energies of 22 transition metals missed by 0.4 eV per atom on average, and a compound carries its elements' errors in proportion.", "The states at the Fermi level are averaged over about 0.1 eV.", "A label such as Sr1 counts that element's sites, in the structure's order.", "The formation energy is relative to fcc Sr (ferromagnetic in r²SCAN, unlike the real metal; the moments lower that metal by about 8 meV per Sr atom), fcc Pt and fcc Au.", "Our list of phases has no other structure of this formula, so none was compared."], "values": {"formation_energy_eV_per_atom": -0.56, "energy_above_hull_meV_per_atom": 0, "cohesive_energy_eV_per_atom": 4.65, "band_gap_eV": 0.0, "states_at_fermi_level_per_eV_per_atom": 0.38, "unenhanced_sommerfeld_coefficient_mJ_per_K2_per_mol_of_atoms": 0.89, "density_g_per_cm3": 14.86, "volume_Å3_per_atom": 19.89, "magnetic_order": "none", "formation_energy_with_spin_orbit_eV_per_atom": -0.55, "band_gap_with_spin_orbit_eV": 0.0, "states_at_fermi_level_with_spin_orbit_per_eV_per_atom": 0.42, "dimensions_of_bonding": 3, "is_polar": false, "nearest_neighbours_Å": {"Pt–Pt": 2.74, "Pt–Au": 2.75, "Sr–Au": 3.13}, "neighbours": {"Sr1": "10 Au (2 at 3.20, 4 at 3.23 and 4 at 3.56 Å) and 8 Pt at 3.60 Å", "Sr2": "6 Au (2 at 3.13 and 4 at 3.19 Å) and 12 Pt (8 at 3.54 and 4 at 3.56 Å)", "Pt1": "4 Pt at 2.74 Å, 4 Au at 2.77 Å and 4 Sr at 3.56 Å [icosahedron]", "Pt2": "3 Pt (2 at 2.74 and 1 at 2.76 Å), 5 Au (4 at 2.75 and 1 at 2.80 Å) and 4 Sr (2 at 3.54 and 2 at 3.60 Å) [icosahedron]", "Au1": "4 Pt at 2.80 Å, 4 Au at 2.81 Å and 4 Sr at 3.56 Å [icosahedron]", "Au2": "6 Pt (4 at 2.75 and 2 at 2.77 Å), 3 Au (2 at 3.14 and 1 at 3.22 Å) and 3 Sr (2 at 3.19 and 1 at 3.20 Å)", "Au3": "4 Pt at 2.75 Å, 5 Au (2 at 2.81, 2 at 3.14 and 1 at 3.36 Å) and 3 Sr (1 at 3.13 and 2 at 3.23 Å)"}, "lowest_mixture_of_other_formulas": [{"formula": "SrPt3Au2", "space_group": "P6/mmm", "share_of_atoms": 0.833, "formation_energy_eV_per_atom": -0.564, "structure_is_from": "OQMD"}, {"formula": "SrAu5", "space_group": "P6/mmm", "share_of_atoms": 0.167, "formation_energy_eV_per_atom": -0.482, "structure_is_from": "the Materials Project"}], "energy_above_that_mixture_meV_per_atom": -10}, "structure": {"cell": {"a": 4.508, "b": 5.507, "c": 9.613}, "sites": [["Sr", "1a", 0, 0, 0], ["Sr", "1g", 0, 0.5, 0.5], ["Pt", "1d", 0.5, 0, 0.5], ["Pt", "4v", 0.5, 0.251, 0.2542], ["Au", "1f", 0.5, 0.5, 0], ["Au", "2q", 0, 0, 0.3325], ["Au", "2r", 0, 0.5, 0.1747]], "relaxed_in": "r²SCAN", "before_relaxation": {"source": "a calculated one from the Alexandria database", "space_group": "Pmmm", "cell": {"a": 4.559, "b": 5.567, "c": 9.687}, "sites": [["Sr", "1a", 0, 0, 0], ["Sr", "1g", 0, 0.5, 0.5], ["Pt", "1d", 0.5, 0, 0.5], ["Pt", "4v", 0.5, 0.2516, 0.2551], ["Au", "1f", 0.5, 0.5, 0], ["Au", "2q", 0, 0, 0.3316], ["Au", "2r", 0, 0.5, 0.1752]]}}, "notes_on_the_results": {"notes": ["The relaxed crystal is itself among the listed phases, one from Alexandria.", "No lower state came from starting with parallel spins."]}, "run_times": {"relaxation_and_ground_state": ["The learned potential PET-MAD, first guess at the structure, which DFT may not use (12 atoms): 14 s on 4 vCPUs (AMD EPYC).", "Our DFT code, r²SCAN single point, 4 runs (12 atoms): from 10 s (40 k-points, spin-polarised) to 28 s (144 k-points, spin-polarised, light settings) on 4 vCPUs (AMD EPYC), summing to 78 s.", "Our DFT code, r²SCAN single point (12 atoms, 378 k-points): 13 s on 16 vCPUs (AMD EPYC).", "Our DFT code, r²SCAN relaxation, 2 runs (12 atoms): 10 s (168 k-points, 5 steps) and 18 s (378 k-points, 3 steps) on 16 vCPUs (AMD EPYC).", "Our DFT code, r²SCAN single point with band energies (12 atoms, 180 k-points, bands at 192 k-points): 13 s on 16 vCPUs (AMD EPYC).", "Our DFT code, r²SCAN single point with density of states (12 atoms, 96 k-points, 768-point k-mesh for the density of states): 10 s on 16 vCPUs (AMD EPYC).", "Our DFT code, r²SCAN+SOC single point with density of states (12 atoms, 96 k-points, 768-point k-mesh for the density of states): 1.8 min on 16 vCPUs (Intel Xeon).", "Together these used 52 vCPU-minutes."]}}